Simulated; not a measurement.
{"material": "amorphous Hf₀.₉Y₀.₁O₁.₉₅ on Ge", "family": "amorphous insulators on silicon, germanium and other cubic channels", "design": {"channel": "Ge", "host": "Hf", "guest": "Y", "share": 0.1, "nitrogen": 0}, "what": "one periodic stack of amorphous Hf₀.₉Y₀.₁O₁.₉₅ and Ge(001), with two interfaces", "formula": "Hf37Y4Ge88O96", "method": "A stack is periodic, with two abrupt interfaces on Ge(001), and has no native oxide, interlayer, hydrogen or fixed charge. The insulator has just enough extra anions to take the electrons of the faces' cut bonds. The insulator was melted and quenched between the faces by the learned potential PET-MAD, with every mass set to 25 u, under restraints that keep the channel whole, its back bonds free of anions, the anions apart and the film unpolarised. Then r²SCAN relaxed it for up to about eight steps at one k-point, with the channel's inner planes held, and lined up the two sides by the potentials at their atoms. The insulator's edges are medians over 6 cells of the glass alone, which PET-MAD quenched and r²SCAN relaxed. They are from PBE0 with 1/ε∞ of exact exchange, in one snapshot of PET-MAD's zero-point and 300 K vibrations. The channel's edges are HSE06's at r²SCAN's lattice, with the valence edge raised as spin–orbit coupling raises r²SCAN's. The code is our DFT code, but for the channel's lattice and spin–orbit shift and the glass's ε∞, which are VASP's.", "check_against_measurements": {"summary": "This method failed its check, against internal photoemission from one group on 12 channels and photoemission from seven groups on silicon. Between channels, a change in the insulator's conduction edge over the channel's valence edge was 0.68 eV off (root mean square), where 0.5 was allowed and predicting no change gives 0.70. A change of insulator was 0.69 eV off for electrons, against 0.64, and 0.87 for holes, against 0.92. Without silica, both were about twice as far off as predicting no change. Against internal photoemission, the conduction edges of insulators other than silica lay 0.5 eV too low on silicon, on average, and 0.5 eV too high on germanium. Barriers for holes were 0.7 eV too high on average, and Al₂O₃'s and HfO₂'s on silicon 0.9 to 2.3 eV too high. Nine of the alloy channels weren't compared, SiGe among them. The channel's gap, which the barrier for electrons subtracts, is unchecked, as are the density, the permittivity and the bonds.", "properties": {}}, "caveats": ["The potential feels no long-range field, and it sets where the ions near the interface end up, and so the interface's dipole. Melting eight pairs again in r²SCAN moved their mean barriers by up to 0.7 eV, and the standard errors leave that out.", "A stack has a gap if r²SCAN gives it over 0.3 eV at its one k-point. The others are averaged in, and the mean is unsound if they are the majority.", "By our own rule, a cell is partly crystallised if its cations' strongest Bragg peak is over half a perfect crystal's. Glassy ones have 0.15 to 0.4 of it, and some lie between.", "The hybrid's gaps of these glasses can miss those of real films by about 2 eV either way. Silica's is 9.9 eV against a measured 8.9 (Afanas'ev and Stesmans, 2000)."], "against_photoemission": "This very pair wasn't compared. In the check's HfO₂ on Ge, the insulator's conduction edge over the channel's valence edge is 0.52 eV above one group's measured value, and the barrier for holes is within 0.1 eV of what follows from that group's gap of the insulator. This design may miss by another amount.", "this_stack": {"electron_barrier_ev": 2.87, "hole_barrier_ev": 2.677, "r2scan_gap_at_one_k_point_ev": 0.534}, "mean_of_all_stacks": {"electron_barrier_ev": 2.631, "hole_barrier_ev": 2.916, "percent_with_a_gap": 80.0}, "partly_crystallised": false, "strongest_bragg_peak_of_the_cations": 0.292, "mean_atom_of_the_channel_faces": {"bonds_to_insulator_anions": 2.0, "bonds_to_insulator_cations": 0.0, "bonds_along_the_face": 0.0, "share_with_under_four_bonds": 0.062}, "largest_force_left_ev_angstrom": 0.049, "quench_ps": 14.1, "structure_from_learned_potential": {"lattice_angstrom": [[11.361, 0.0, 0.0], [0.0, 11.361, 0.0], [0.0, 0.0, 31.32]], "sites_fractional": [["Ge", 0.9939, 0.9854, 0.4511], ["Ge", 0.262, 0.2689, 0.4705], ["Ge", 0.9912, 0.485, 0.4535], ["Ge", 0.2578, 0.7797, 0.4495], ["Ge", 0.4721, 0.9859, 0.4536], ["Ge", 0.7678, 0.2828, 0.4505], ["Ge", 0.4894, 0.4806, 0.4557], ["Ge", 0.7639, 0.7917, 0.455], ["Ge", 0.1318, 0.3664, 0.4108], ["Ge", 0.3645, 0.1393, 0.4123], ["Ge", 0.1267, 0.8831, 0.4018], ["Ge", 0.3754, 0.6268, 0.4119], ["Ge", 0.6259, 0.3835, 0.4045], ["Ge", 0.88, 0.1319, 0.4098], ["Ge", 0.6226, 0.8869, 0.4078], ["Ge", 0.8744, 0.6344, 0.4131], ["Ge", 0.0037, 0.2529, 0.3634], ["Ge", 0.2567, 0.0099, 0.3622], ["Ge", 0.9987, 0.7492, 0.3632], ["Ge", 0.2503, 0.5012, 0.3653], ["Ge", 0.4994, 0.2492, 0.364], ["Ge", 0.7522, 0.0073, 0.3637], ["Ge", 0.5014, 0.7504, 0.3648], ["Ge", 0.755, 0.5102, 0.3634], ["Ge", 0.125, 0.125, 0.3174], ["Ge", 0.375, 0.375, 0.3174], ["Ge", 0.125, 0.625, 0.3174], ["Ge", 0.375, 0.875, 0.3174], ["Ge", 0.625, 0.125, 0.3174], ["Ge", 0.875, 0.375, 0.3174], ["Ge", 0.625, 0.625, 0.3174], ["Ge", 0.875, 0.875, 0.3174], ["Ge", 0.0, 0.0, 0.2721], ["Ge", 0.25, 0.25, 0.2721], ["Ge", 0.0, 0.5, 0.2721], ["Ge", 0.25, 0.75, 0.2721], ["Ge", 0.5, 0.0, 0.2721], ["Ge", 0.75, 0.25, 0.2721], ["Ge", 0.5, 0.5, 0.2721], ["Ge", 0.75, 0.75, 0.2721], ["Ge", 0.125, 0.375, 0.2267], ["Ge", 0.375, 0.125, 0.2267], ["Ge", 0.125, 0.875, 0.2267], ["Ge", 0.375, 0.625, 0.2267], ["Ge", 0.625, 0.375, 0.2267], ["Ge", 0.875, 0.125, 0.2267], ["Ge", 0.625, 0.875, 0.2267], ["Ge", 0.875, 0.625, 0.2267], ["Ge", 0.0, 0.25, 0.1814], ["Ge", 0.25, 0.0, 0.1814], ["Ge", 0.0, 0.75, 0.1814], ["Ge", 0.25, 0.5, 0.1814], ["Ge", 0.5, 0.25, 0.1814], ["Ge", 0.75, 0.0, 0.1814], ["Ge", 0.5, 0.75, 0.1814], ["Ge", 0.75, 0.5, 0.1814], ["Ge", 0.125, 0.125, 0.136], ["Ge", 0.375, 0.375, 0.136], ["Ge", 0.125, 0.625, 0.136], ["Ge", 0.375, 0.875, 0.136], ["Ge", 0.625, 0.125, 0.136], ["Ge", 0.875, 0.375, 0.136], ["Ge", 0.625, 0.625, 0.136], ["Ge", 0.875, 0.875, 0.136], ["Ge", 0.0065, 0.993, 0.0904], ["Ge", 0.2556, 0.2473, 0.0875], ["Ge", 0.9952, 0.5061, 0.0907], ["Ge", 0.2558, 0.7447, 0.0928], ["Ge", 0.5049, 0.9982, 0.0868], ["Ge", 0.7486, 0.2495, 0.0895], ["Ge", 0.5084, 0.4929, 0.0903], ["Ge", 0.7513, 0.7491, 0.0866], ["Ge", 0.1237, 0.3811, 0.0486], ["Ge", 0.3856, 0.1236, 0.037], ["Ge", 0.1323, 0.8619, 0.0473], ["Ge", 0.3826, 0.6238, 0.0483], ["Ge", 0.604, 0.3507, 0.0421], ["Ge", 0.8794, 0.1155, 0.0472], ["Ge", 0.628, 0.8707, 0.0384], ["Ge", 0.8716, 0.6189, 0.0389], ["Ge", 0.9891, 0.2624, 0.0069], ["Ge", 0.2749, 0.9628, 0.0005], ["Ge", 0.0245, 0.7309, 0.9979], ["Ge", 0.241, 0.5161, 0.0046], ["Ge", 0.5175, 0.1817, 0.9725], ["Ge", 0.75, 0.0126, 0.9958], ["Ge", 0.4896, 0.743, 0.9953], ["Ge", 0.7559, 0.4603, 0.9994], ["Hf", 0.2295, 0.9284, 0.6187], ["O", 0.0928, 0.3722, 0.7941], ["Hf", 0.439, 0.7222, 0.6361], ["O", 0.7917, 0.7004, 0.6217], ["O", 0.4422, 0.1075, 0.8326], ["O", 0.3798, 0.8268, 0.7511], ["O", 0.4698, 0.5293, 0.7204], ["O", 0.8911, 0.814, 0.5602], ["O", 0.5638, 0.1153, 0.594], ["Hf", 0.069, 0.2118, 0.9037], ["O", 0.3377, 0.0576, 0.5914], ["O", 0.1836, 0.9055, 0.7924], ["O", 0.4675, 0.1005, 0.9249], ["O", 0.6815, 0.7783, 0.5014], ["O", 0.0445, 0.9087, 0.7309], ["O", 0.0552, 0.5863, 0.5877], ["O", 0.5669, 0.6989, 0.7803], ["O", 0.057, 0.0235, 0.5003], ["O", 0.3924, 0.8643, 0.9789], ["O", 0.2375, 0.405, 0.7143], ["O", 0.069, 0.5332, 0.4978], ["Hf", 0.5057, 0.5274, 0.7832], ["Hf", 0.7116, 0.7245, 0.5615], ["Hf", 0.7256, 0.3548, 0.8046], ["O", 0.3206, 0.5071, 0.7925], ["Hf", 0.9701, 0.7197, 0.6078], ["O", 0.1325, 0.3978, 0.8833], ["Hf", 0.2494, 0.2096, 0.7137], ["O", 0.9917, 0.5832, 0.8902], ["O", 0.1269, 0.6142, 0.979], ["O", 0.3009, 0.0621, 0.7498], ["O", 0.0855, 0.221, 0.9656], ["O", 0.7662, 0.4585, 0.6676], ["O", 0.2468, 0.9563, 0.8671], ["O", 0.9956, 0.5412, 0.7302], ["O", 0.861, 0.3378, 0.9841], ["O", 0.0025, 0.7801, 0.6656], ["O", 0.7251, 0.8974, 0.727], ["O", 0.4161, 0.3381, 0.8733], ["O", 0.3961, 0.5494, 0.6329], ["O", 0.5501, 0.6665, 0.5859], ["O", 0.5114, 0.0203, 0.5064], ["O", 0.4201, 0.7884, 0.8528], ["O", 0.3708, 0.8737, 0.4685], ["O", 0.0081, 0.0522, 0.8975], ["Hf", 0.5909, 0.7541, 0.8441], ["Hf", 0.2365, 0.8942, 0.7268], ["O", 0.5649, 0.7822, 0.6783], ["O", 0.674, 0.147, 0.979], ["Hf", 0.1028, 0.9043, 0.9079], ["O", 0.8914, 0.29, 0.8226], ["O", 0.5483, 0.5048, 0.5068], ["Hf", 0.9981, 0.9431, 0.7961], ["O", 0.7614, 0.1805, 0.6468], ["O", 0.8674, 0.3966, 0.4739], ["Hf", 0.2515, 0.0772, 0.8178], ["Hf", 0.9956, 0.7244, 0.7264], ["O", 0.5066, 0.6684, 0.9474], ["Hf", 0.5338, 0.2056, 0.876], ["O", 0.6905, 0.2719, 0.4978], ["O", 0.8419, 0.3343, 0.7465], ["Hf", 0.7453, 0.8, 0.6731], ["O", 0.5236, 0.3237, 0.6459], ["Hf", 0.7384, 0.0498, 0.6065], ["O", 0.5336, 0.351, 0.7971], ["O", 0.8187, 0.6795, 0.7109], ["O", 0.3854, 0.8398, 0.5909], ["O", 0.0704, 0.2025, 0.7135], ["Hf", 0.1674, 0.5713, 0.9114], ["Hf", 0.1546, 0.637, 0.5382], ["O", 0.6687, 0.1851, 0.7921], ["Hf", 0.9178, 0.6899, 0.843], ["O", 0.8019, 0.9555, 0.9477], ["O", 0.7728, 0.7696, 0.8645], ["Hf", 0.5485, 0.8498, 0.7464], ["O", 0.1684, 0.7627, 0.4939], ["O", 0.428, 0.2647, 0.7195], ["Hf", 0.9853, 0.4348, 0.8453], ["Hf", 0.7401, 0.4159, 0.5348], ["O", 0.6818, 0.4914, 0.7646], ["Hf", 0.4886, 0.9716, 0.5655], ["O", 0.301, 0.2483, 0.7897], ["O", 0.0929, 0.592, 0.8173], ["O", 0.0101, 0.8162, 0.9523], ["O", 0.2113, 0.2006, 0.8646], ["O", 0.8918, 0.0737, 0.7513], ["O", 0.6404, 0.8979, 0.587], ["Hf", 0.8171, 0.4997, 0.7237], ["Y", 0.9942, 0.0358, 0.6793], ["O", 0.551, 0.0359, 0.7465], ["Hf", 0.2729, 0.371, 0.8402], ["O", 0.1702, 0.6967, 0.7408], ["O", 0.6729, 0.3446, 0.8679], ["Hf", 0.3998, 0.4179, 0.6822], ["O", 0.3148, 0.5851, 0.5428], ["O", 0.702, 0.133, 0.8916], ["O", 0.8813, 0.8886, 0.4703], ["O", 0.7869, 0.5828, 0.5398], ["O", 0.7161, 0.466, 0.9445], ["O", 0.9214, 0.315, 0.8999], ["Hf", 0.7276, 0.0236, 0.7748], ["Hf", 0.7557, 0.96, 0.8866], ["Y", 0.4786, 0.5031, 0.9089], ["O", 0.2951, 0.8128, 0.6647], ["O", 0.8374, 0.9888, 0.8268], ["O", 0.5955, 0.8972, 0.8907], ["O", 0.2002, 0.7421, 0.9001], ["O", 0.8252, 0.9455, 0.6486], ["O", 0.1996, 0.0175, 0.6772], ["Hf", 0.4567, 0.5058, 0.566], ["O", 0.3843, 0.3443, 0.5682], ["Hf", 0.7564, 0.2983, 0.9225], ["O", 0.9265, 0.773, 0.7835], ["Y", 0.2453, 0.7457, 0.8301], ["O", 0.0656, 0.0149, 0.6098], ["Hf", 0.9762, 0.2309, 0.7686], ["Y", 0.4034, 0.9161, 0.9063], ["Hf", 0.99, 0.9606, 0.5547], ["O", 0.1219, 0.814, 0.5805], ["O", 0.5528, 0.5765, 0.8488], ["O", 0.3044, 0.5435, 0.8729], ["O", 0.0759, 0.1071, 0.8026], ["Hf", 0.1629, 0.519, 0.7588], ["O", 0.8194, 0.3376, 0.5807], ["O", 0.8529, 0.0619, 0.5617], ["O", 0.3756, 0.3773, 0.4624], ["Hf", 0.7058, 0.3397, 0.6294], ["O", 0.2937, 0.4838, 0.953], ["O", 0.8492, 0.5281, 0.8228], ["O", 0.295, 0.2526, 0.6533], ["Hf", 0.4816, 0.1867, 0.7724], ["O", 0.6269, 0.8982, 0.8046], ["O", 0.0257, 0.8387, 0.8523], ["O", 0.6154, 0.4233, 0.58], ["O", 0.2225, 0.9847, 0.9486], ["Hf", 0.4144, 0.2221, 0.6084], ["O", 0.5553, 0.3021, 0.9378]]}, "structure_after_r2scan": {"lattice_angstrom": [[11.361, 0.0, 0.0], [0.0, 11.361, 0.0], [0.0, 0.0, 31.32]], "sites_fractional": [["Ge", 0.99, 0.9834, 0.4524], ["Ge", 0.2623, 0.2717, 0.4753], ["Ge", 0.9904, 0.4806, 0.4547], ["Ge", 0.2516, 0.7759, 0.4493], ["Ge", 0.4657, 0.9818, 0.4553], ["Ge", 0.7655, 0.2813, 0.4528], ["Ge", 0.4863, 0.4815, 0.4568], ["Ge", 0.7595, 0.7911, 0.4574], ["Ge", 0.1323, 0.3613, 0.4102], ["Ge", 0.3584, 0.1392, 0.4122], ["Ge", 0.1222, 0.8826, 0.4024], ["Ge", 0.3715, 0.6245, 0.4121], ["Ge", 0.6242, 0.3819, 0.4065], ["Ge", 0.877, 0.1309, 0.4113], ["Ge", 0.6189, 0.8846, 0.4076], ["Ge", 0.8716, 0.6319, 0.4133], ["Ge", 0.0013, 0.2507, 0.3636], ["Ge", 0.2545, 0.0074, 0.3624], ["Ge", 0.9965, 0.7477, 0.3635], ["Ge", 0.2482, 0.4983, 0.3653], ["Ge", 0.4981, 0.2478, 0.3649], ["Ge", 0.7508, 0.0059, 0.3644], ["Ge", 0.4978, 0.7481, 0.3648], ["Ge", 0.7525, 0.5067, 0.3639], ["Ge", 0.125, 0.125, 0.3174], ["Ge", 0.375, 0.375, 0.3174], ["Ge", 0.125, 0.625, 0.3174], ["Ge", 0.375, 0.875, 0.3174], ["Ge", 0.625, 0.125, 0.3174], ["Ge", 0.875, 0.375, 0.3174], ["Ge", 0.625, 0.625, 0.3174], ["Ge", 0.875, 0.875, 0.3174], ["Ge", 0.0, 0.0, 0.2721], ["Ge", 0.25, 0.25, 0.2721], ["Ge", 0.0, 0.5, 0.2721], ["Ge", 0.25, 0.75, 0.2721], ["Ge", 0.5, 0.0, 0.2721], ["Ge", 0.75, 0.25, 0.2721], ["Ge", 0.5, 0.5, 0.2721], ["Ge", 0.75, 0.75, 0.2721], ["Ge", 0.125, 0.375, 0.2267], ["Ge", 0.375, 0.125, 0.2267], ["Ge", 0.125, 0.875, 0.2267], ["Ge", 0.375, 0.625, 0.2267], ["Ge", 0.625, 0.375, 0.2267], ["Ge", 0.875, 0.125, 0.2267], ["Ge", 0.625, 0.875, 0.2267], ["Ge", 0.875, 0.625, 0.2267], ["Ge", 0.0, 0.25, 0.1814], ["Ge", 0.25, 0.0, 0.1814], ["Ge", 0.0, 0.75, 0.1814], ["Ge", 0.25, 0.5, 0.1814], ["Ge", 0.5, 0.25, 0.1814], ["Ge", 0.75, 0.0, 0.1814], ["Ge", 0.5, 0.75, 0.1814], ["Ge", 0.75, 0.5, 0.1814], ["Ge", 0.125, 0.125, 0.136], ["Ge", 0.375, 0.375, 0.136], ["Ge", 0.125, 0.625, 0.136], ["Ge", 0.375, 0.875, 0.136], ["Ge", 0.625, 0.125, 0.136], ["Ge", 0.875, 0.375, 0.136], ["Ge", 0.625, 0.625, 0.136], ["Ge", 0.875, 0.875, 0.136], ["Ge", 0.0063, 0.9924, 0.0912], ["Ge", 0.2557, 0.2469, 0.0883], ["Ge", 0.9966, 0.5047, 0.0912], ["Ge", 0.2555, 0.7447, 0.0935], ["Ge", 0.5042, 0.9963, 0.0876], ["Ge", 0.7485, 0.2479, 0.0898], ["Ge", 0.5086, 0.4915, 0.0907], ["Ge", 0.7524, 0.7466, 0.0876], ["Ge", 0.1232, 0.3783, 0.0488], ["Ge", 0.3805, 0.1187, 0.038], ["Ge", 0.1299, 0.8598, 0.0479], ["Ge", 0.3796, 0.6207, 0.0491], ["Ge", 0.604, 0.3483, 0.0421], ["Ge", 0.8775, 0.1122, 0.0476], ["Ge", 0.6256, 0.8658, 0.04], ["Ge", 0.8712, 0.616, 0.0393], ["Ge", 0.9866, 0.2597, 0.0086], ["Ge", 0.2718, 0.9584, 0.0017], ["Ge", 0.0236, 0.7279, 0.9998], ["Ge", 0.2379, 0.5146, 0.0055], ["Ge", 0.5142, 0.1815, 0.9759], ["Ge", 0.7453, 0.0074, 0.9979], ["Ge", 0.4852, 0.7406, 0.997], ["Ge", 0.7549, 0.4566, 0.0009], ["Hf", 0.2222, 0.9245, 0.6202], ["O", 0.0848, 0.3681, 0.7957], ["Hf", 0.4306, 0.717, 0.6378], ["O", 0.7876, 0.6989, 0.6233], ["O", 0.4347, 0.1022, 0.8354], ["O", 0.3703, 0.8272, 0.7537], ["O", 0.4621, 0.5232, 0.7217], ["O", 0.8829, 0.8127, 0.5618], ["O", 0.5558, 0.1105, 0.5954], ["Hf", 0.0623, 0.2082, 0.9052], ["O", 0.3311, 0.0525, 0.5938], ["O", 0.1733, 0.9026, 0.7937], ["O", 0.4611, 0.0983, 0.929], ["O", 0.6768, 0.7808, 0.5037], ["O", 0.0354, 0.9063, 0.7316], ["O", 0.0485, 0.5836, 0.5876], ["O", 0.5561, 0.6966, 0.7818], ["O", 0.0511, 0.0212, 0.5019], ["O", 0.3892, 0.8618, 0.9804], ["O", 0.2293, 0.4, 0.7155], ["O", 0.0716, 0.5254, 0.4984], ["Hf", 0.4973, 0.5251, 0.7845], ["Hf", 0.706, 0.7219, 0.5637], ["Hf", 0.7177, 0.3513, 0.8061], ["O", 0.3136, 0.5019, 0.7941], ["Hf", 0.966, 0.717, 0.6087], ["O", 0.1263, 0.3947, 0.8851], ["Hf", 0.2409, 0.2029, 0.7126], ["O", 0.986, 0.5802, 0.8918], ["O", 0.1238, 0.6109, 0.9804], ["O", 0.2903, 0.0599, 0.7516], ["O", 0.0818, 0.2174, 0.967], ["O", 0.7502, 0.4559, 0.6715], ["O", 0.2391, 0.952, 0.8683], ["O", 0.9883, 0.538, 0.7324], ["O", 0.8577, 0.3331, 0.9859], ["O", 0.0076, 0.7725, 0.666], ["O", 0.7158, 0.8936, 0.7285], ["O", 0.4119, 0.3329, 0.8751], ["O", 0.3878, 0.545, 0.6343], ["O", 0.5451, 0.6617, 0.5883], ["O", 0.5029, 0.0136, 0.5084], ["O", 0.4132, 0.7835, 0.855], ["O", 0.365, 0.869, 0.4682], ["O", 0.0005, 0.0485, 0.9008], ["Hf", 0.584, 0.7511, 0.8454], ["Hf", 0.228, 0.8926, 0.7285], ["O", 0.5547, 0.7773, 0.6802], ["O", 0.6681, 0.1409, 0.9822], ["Hf", 0.0962, 0.9001, 0.9094], ["O", 0.8831, 0.2864, 0.8248], ["O", 0.5421, 0.5077, 0.508], ["Hf", 0.9883, 0.9398, 0.7972], ["O", 0.7506, 0.178, 0.6483], ["O", 0.8677, 0.394, 0.4753], ["Hf", 0.2422, 0.0744, 0.8194], ["Hf", 0.9905, 0.7208, 0.7271], ["O", 0.5038, 0.6646, 0.9495], ["Hf", 0.5275, 0.1983, 0.8787], ["O", 0.6932, 0.2677, 0.5011], ["O", 0.8337, 0.3329, 0.749], ["Hf", 0.7344, 0.7971, 0.6747], ["O", 0.515, 0.3206, 0.6468], ["Hf", 0.7297, 0.0456, 0.6088], ["O", 0.5267, 0.349, 0.7975], ["O", 0.8138, 0.6785, 0.7116], ["O", 0.377, 0.8341, 0.5925], ["O", 0.0619, 0.1987, 0.7157], ["Hf", 0.1627, 0.5677, 0.9123], ["Hf", 0.1507, 0.6356, 0.5391], ["O", 0.6591, 0.1806, 0.7957], ["Hf", 0.9118, 0.6868, 0.8448], ["O", 0.7943, 0.9484, 0.9497], ["O", 0.7656, 0.7659, 0.8661], ["Hf", 0.5389, 0.8477, 0.7479], ["O", 0.1614, 0.7581, 0.4934], ["O", 0.4174, 0.2588, 0.7206], ["Hf", 0.979, 0.4314, 0.847], ["Hf", 0.7426, 0.4126, 0.5378], ["O", 0.6752, 0.492, 0.7675], ["Hf", 0.4801, 0.9662, 0.5679], ["O", 0.2963, 0.2441, 0.7929], ["O", 0.0887, 0.5873, 0.8197], ["O", 0.0047, 0.8117, 0.9541], ["O", 0.2049, 0.1968, 0.8669], ["O", 0.883, 0.0709, 0.7533], ["O", 0.6312, 0.8928, 0.5906], ["Hf", 0.809, 0.4991, 0.7265], ["Y", 0.9859, 0.0352, 0.6807], ["O", 0.5426, 0.0336, 0.7482], ["Hf", 0.2681, 0.3668, 0.8425], ["O", 0.1637, 0.6925, 0.7432], ["O", 0.6658, 0.3414, 0.8699], ["Hf", 0.39, 0.4135, 0.6834], ["O", 0.3103, 0.5844, 0.5448], ["O", 0.6959, 0.1285, 0.8946], ["O", 0.8782, 0.8855, 0.4713], ["O", 0.781, 0.5818, 0.5408], ["O", 0.7131, 0.4638, 0.9464], ["O", 0.9159, 0.3112, 0.9018], ["Hf", 0.7182, 0.0209, 0.7765], ["Hf", 0.7495, 0.9552, 0.8884], ["Y", 0.4756, 0.4986, 0.9101], ["O", 0.2883, 0.8108, 0.6666], ["O", 0.8282, 0.9844, 0.8282], ["O", 0.5888, 0.8957, 0.8921], ["O", 0.1927, 0.7383, 0.9009], ["O", 0.8175, 0.9423, 0.651], ["O", 0.1934, 0.0177, 0.6785], ["Hf", 0.4528, 0.5028, 0.567], ["O", 0.3798, 0.341, 0.5679], ["Hf", 0.7502, 0.296, 0.9236], ["O", 0.9231, 0.7679, 0.785], ["Y", 0.2386, 0.7435, 0.8308], ["O", 0.0575, 0.0088, 0.6116], ["Hf", 0.9683, 0.2281, 0.7708], ["Y", 0.3968, 0.9148, 0.9073], ["Hf", 0.9818, 0.9584, 0.5561], ["O", 0.1157, 0.8102, 0.58], ["O", 0.5475, 0.573, 0.8504], ["O", 0.3004, 0.5384, 0.8747], ["O", 0.066, 0.104, 0.8055], ["Hf", 0.1555, 0.5143, 0.7604], ["O", 0.8207, 0.3434, 0.5854], ["O", 0.8452, 0.0597, 0.5644], ["O", 0.3745, 0.3758, 0.4636], ["Hf", 0.698, 0.3382, 0.6315], ["O", 0.2908, 0.4809, 0.9544], ["O", 0.8448, 0.5259, 0.824], ["O", 0.2884, 0.2498, 0.6531], ["Hf", 0.4721, 0.1848, 0.7744], ["O", 0.6178, 0.8949, 0.806], ["O", 0.0166, 0.8373, 0.8542], ["O", 0.6112, 0.416, 0.5802], ["O", 0.218, 0.9786, 0.9499], ["Hf", 0.4085, 0.2196, 0.6087], ["O", 0.5515, 0.2992, 0.9403]]}, "definitions": "The barrier for holes is the channel's valence edge less the insulator's, and that for electrons is the insulator's conduction edge less the channel's. By our own rule, the glass's valence edge passes over one filled level for every 20 anions, which in oxides usually puts it 0.2 to 0.7 eV under the highest, and with nitrogen can put it further. Its conduction edge passes over up to as many empty levels that are spread over fewer than ten atoms.", "run_times": ["r²SCAN and HSE06 on the channel's crystal in our DFT code (8 atoms): 44 s on 16 vCPUs (Intel Xeon).", "melt, quench and vibrations of the glass with PET-MAD, 6 runs (106 atoms): 2,317 to 2,906 s each on 4 vCPUs (AMD EPYC).", "r²SCAN relaxation of the glass in our DFT code, 6 runs (106 atoms): 122 to 735 s each on 16 vCPUs (AMD EPYC, Intel Xeon).", "levels of the glass in our DFT code, once with HSE06 and twice with dielectric-dependent PBE0, 6 runs (106 atoms): 489 to 1,132 s each on 16 vCPUs (AMD EPYC, Intel Xeon).", "melt and quench of the insulator on the channel with PET-MAD, 10 runs (225 atoms): 771 to 1,167 s each on 16 vCPUs (AMD EPYC, Intel Xeon).", "r²SCAN relaxation of the stack in our DFT code, 10 runs (225 atoms): 442 to 1,958 s each on 16 vCPUs (AMD EPYC, Intel Xeon)."]}